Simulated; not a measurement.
{"formula": "SrZrF6", "space_group": "R-3m", "property": "effective masses", "method": {"name": "r²SCAN without spin–orbit coupling or phonons, as the bare bands' conductivity masses, averaged over each edge's carriers at 300 K", "program": "The DFT code and BoltzTraP2 26.3.1"}, "notes": ["A carrier's mass is the harmonic mean over directions.", "The distance to the next band is the least at one k-point, among the states within 0.1 eV of the edge.", "The remaining notes are on the crystal's structure and ground state.", "The gap of a halide in r²SCAN is typically 25 to 35% too narrow, by our tests."], "caution": "Some of these results are doubtful; see the notes after them.", "values": {"electron_mass_mₑ": 9.6, "electron_masses_by_direction_mₑ": {"in the ab plane": 9.7, "along c": 9.3}, "electron_density_of_states_mass_mₑ": 10, "effective_density_of_conduction_states_at_300_K_per_cm3": 7.9e+20, "conduction_bottom_at": "Γ", "distance_to_the_next_conduction_band_eV": 0.01, "hole_mass_mₑ": 2.9, "hole_masses_by_direction_mₑ": {"in the ab plane": 2.1, "along c": 13}, "hole_density_of_states_mass_mₑ": 3.8, "effective_density_of_valence_states_at_300_K_per_cm3": 1.9e+20, "valence_top_at": "Γ", "distance_to_the_next_valence_band_eV": 0.46}, "structure": {"cell": {"a": 7.281, "c": 7.406}, "sites": [["Sr", "3a", 0, 0, 0], ["Zr", "3b", 0, 0, 0.5], ["F", "18h", 0.1244, 0.8756, 0.6695]], "relaxed_in": "r²SCAN", "starting_structure": "a guess, made by putting other elements into a known structure and scaling its cell"}, "ground_state": {"method": "r²SCAN", "program": "dft", "energy_above_hull_meV_per_atom": 93, "magnetic_order": "none"}, "notes_on_the_results": {"notes": ["The remaining notes are on the crystal's structure and ground state.", "The crystal lies 93 meV per atom above another structure of this formula, one from the Materials Project in space group Cmme."], "on_the_method": {"known_error": "We have no test on bands as narrow as its electrons', whose masses depend strongly on the functional, and whose real carriers often hop as small polarons, while in our tests the holes' masses of nine semiconductors were 13% off HSE06's."}}, "run_times": {"this_property": ["r²SCAN single point with band energies (8 atoms, 108 k-points, bands at 72 k-points): 8 s on 4 vCPUs (AMD EPYC).", "r²SCAN single point with band energies, 3 runs (8 atoms, 108 k-points): from 7 s (bands at 266 k-points) to 7 s (bands at 320 k-points) on 16 vCPUs (AMD EPYC), summing to 21 s.", "BoltzTraP2, band interpolation and Boltzmann transport (8 atoms, 5 bands, 310 irreducible k-points): 6 s on 4 vCPUs (AMD EPYC).", "Together these used 6.5 vCPU-minutes."]}}